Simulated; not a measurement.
{"formula": "Ba2V2Te2O11", "space_group": "P2_1/m", "property": "relaxed structure and ground state", "method": {"name": "LAK", "program": "VASP 6.6.1", "in_general": "The crystal is relaxed with density functional theory in VASP, a plane-wave PAW code, using LAK, a meta-GGA functional, with spin. DFT starts from a learned potential's guess (PET-MAD or PET-OMat) where that lies near the starting structure, and from the starting structure too where the guess goes far. A few collinear magnetic orders are tried wherever a moment survives, and the relaxation keeps the starting symmetry unless such an order lowers it. All this is at 0 K, for perfectly ordered crystals, without zero-point energy, spin–orbit coupling, a Hubbard U or long-range dispersion forces. VASP gives the energies, forces and stresses, and our own optimiser moves the atoms and the cell, with the stress corrected for the finite cutoff."}, "structure": {"cell": {"a": 7.592, "b": 7.723, "c": 9.701, "beta": 93.65}, "sites": [["Ba", "2e", 0.1331, 0.25, 0.357], ["Ba", "2e", 0.8668, 0.25, 0.9275], ["V", "2e", 0.3866, 0.25, 0.0737], ["V", "2e", 0.6859, 0.25, 0.5145], ["Te", "4f", 0.2866, 0.0368, 0.7375], ["O", "2e", 0.1947, 0.25, 0.6461], ["O", "2e", 0.3308, 0.25, 0.8881], ["O", "2e", 0.4856, 0.25, 0.4376], ["O", "2e", 0.6113, 0.25, 0.1112], ["O", "2e", 0.68, 0.25, 0.6841], ["O", "4f", 0.0806, 0.5209, 0.8174], ["O", "4f", 0.1954, 0.5674, 0.5504], ["O", "4f", 0.2954, 0.0752, 0.1418]], "relaxed_in": "LAK", "starting_structure": "a measured one from the Crystallography Open Database", "before_relaxation": {"space_group": "P2_1/m", "cell": {"a": 7.508, "b": 7.669, "c": 9.571, "beta": 93.57}, "sites": [["Ba", "2e", 0.128, 0.25, 0.3601], ["Ba", "2e", 0.8707, 0.25, 0.9299], ["V", "2e", 0.3898, 0.25, 0.077], ["V", "2e", 0.6846, 0.25, 0.5144], ["Te", "4f", 0.2884, 0.0362, 0.739], ["O", "2e", 0.1929, 0.25, 0.6481], ["O", "2e", 0.3382, 0.25, 0.8904], ["O", "2e", 0.4839, 0.25, 0.437], ["O", "2e", 0.6163, 0.25, 0.1204], ["O", "2e", 0.6766, 0.25, 0.6842], ["O", "4f", 0.0812, 0.5203, 0.8214], ["O", "4f", 0.1947, 0.5665, 0.5503], ["O", "4f", 0.2966, 0.0747, 0.1442]]}}, "values": {"volume_Å3_per_atom": 16.69, "density_g_per_cm3": 4.73, "formation_energy_eV_per_atom": -2.4, "band_gap_eV": 3.61, "least_direct_gap_eV": 3.61, "magnetic_order": "none"}, "measured": ["Measured at an unlisted temperature: a = 7.508 Å, b = 7.669 Å, c = 9.571 Å and β = 93.57° (Zhang et al., Inorganic Chemistry, 2010; COD 4317374). The relaxed volume is 3.2% larger. In the measured cell, the relaxed fractional coordinates put every atom within 0.10 Å of its measured place."], "notes_on_the_results": {"notes": ["Relaxed Ba₂V₂Te₂O₁₁: space group P2_1/m, 34 atoms in the primitive cell, 16.69 Å³ per atom, 4.73 g/cm³", "Neighbours: Ba1 has 10 O at 2.74 to 3.10 Å. Ba2 has 8 O at 2.68 to 3.05 Å [1 more O at 3.57 Å]. V1 and V2 have 4 O at 1.65 to 1.82 Å [VO₄ tetrahedron, angles 103 to 113°]. Te has 4 O at 1.84 to 2.21 Å. O1 has 2 Te at 1.98 Å (113° apart) and 1 Ba at 2.81 Å. O2 has 1 V at 1.82 Å and 2 Te at 2.21 Å. O3, O4 and O5 have 1 V at 1.65 to 1.72 Å and 1 Ba at 2.68 to 2.74 Å. O6 has 1 Te at 1.84 Å and 3 Ba (1 at 2.88, 1 at 2.89 and 1 at 3.05 Å). O7 has 1 V at 1.81 Å, 1 Te at 2.06 Å (V–O–Te 118°) and 2 Ba at 3.05 and 3.10 Å. O8 has 1 V at 1.67 Å and 2 Ba at 2.83 and 2.86 Å. The shortest Ba–V distance is 3.45 Å.", "Formation energy: −2.400 eV per atom, from bcc Ba (space group Im-3m), bcc V (space group Im-3m, antiferromagnetic in LAK, unlike the real metal), trigonal Te (space group P3_121) and O₂ molecules.", "Magnetism: no moments survive from a start with parallel spins.", "Band gap (LAK): 3.61 eV, direct, at the zone-boundary point k = (0.5, 0, −0.5). The valence bands are as high at the zone-boundary point k = (0.5, 0, 0), to within 0.01 eV. Here k is in the reciprocal axes of the conventional cell."]}, "run_times": {"this_calculation": ["The learned potential PET-OMat, first guess at the structure, which DFT may not use (34 atoms): 14 s on 4 vCPUs (Intel Xeon).", "VASP, LAK single point, 2 runs (34 atoms): 7.2 min (12 k-points, spin-polarised, light settings) and 7.5 min (36 k-points) on 16 vCPUs (AMD EPYC).", "The learned potential PET-OMat, finite-difference Hessian to precondition DFT's relaxation (34 atoms): 17 s on 4 vCPUs (AMD EPYC).", "VASP, LAK relaxation (34 atoms, 12 k-points, 6 steps): 22 min on 16 vCPUs (AMD EPYC).", "VASP, LAK single point with band energies (34 atoms, 3×3×3 k-mesh, bands at 76 k-points): 31 min on 16 vCPUs (AMD EPYC).", "Together these used 18 vCPU-hours."]}}